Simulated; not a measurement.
{"formula": "PbSO3", "space_group": "P2_1/m", "property": "band gap", "method": {"name": "HSE06, without phonons or spin–orbit coupling, but for the values that name the coupling", "program": "dft", "known_error": "In our tests on 56 compounds of Tl, Pb or Bi, HSE06 without spin–orbit coupling missed the measured gap by 0.5 eV on average, and was usually too wide."}, "notes": ["The change that spin–orbit coupling makes to the gap is from HSE06 made self-consistent with it.", "In our tests on 16 gaps under 4 eV, HSE06 with the coupling was 0.2 eV narrower than measured on average, and it can be 1 eV narrower in an ionic crystal.", "Coordinates of k are in the reciprocal axes of the conventional cell."], "structure": {"cell": {"a": 4.514, "b": 5.345, "c": 6.351, "beta": 105.86}, "sites": [["Pb", "2e", 0.1439, 0.25, 0.2777], ["S", "2e", 0.412, 0.25, 0.8262], ["O", "2e", 0.7625, 0.25, 0.8665], ["O", "4f", 0.301, 0.0243, 0.6743]], "relaxed_in": "r²SCAN", "starting_structure": "a measured one from the Crystallography Open Database"}, "values": {"band_gap_eV": 4.44, "gap_type": "direct", "valence_top_at": "zone-boundary point k = (0.5, 0, 0)", "conduction_bottom_at": "zone-boundary point k = (0.5, 0, 0)", "least_direct_gap_eV": 4.44, "band_gap_with_spin_orbit_eV": 3.88, "least_direct_gap_with_spin_orbit_eV": 3.88}, "ground_state": {"method": "r²SCAN", "program": "dft", "energy_above_hull_meV_per_atom": 100, "band_gap_eV": 3.75, "band_gap_with_spin_orbit_eV": 3.16, "magnetic_order": "none"}, "run_times": {"this_property": ["HSE06 single point with band energies (10 atoms, 36 k-points, bands at 6 k-points): 13 s on 16 vCPUs (AMD EPYC).", "HSE06 single point (10 atoms, 24 k-points): 8 s on 16 vCPUs (AMD EPYC).", "HSE06+SOC single point (10 atoms, 24 k-points): 25 s on 16 vCPUs (AMD EPYC).", "Together these used 12 vCPU-minutes."]}}